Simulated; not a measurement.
{"formula": "ZrCo6Ge6", "space_group": "P6/mmm", "property": "orbital make-up of the electronic states", "method": {"name": "r²SCAN, with Löwdin's projections of the states", "program": "our DFT code", "known_error": "In our tests on 61 crystals, our DFT code and VASP agreed within 0.05 eV on a centre and 1 point on a share nine times in ten, but another choice of orbitals often changes a share by 10 to 60% of itself, and typically moves a centre by 0.1 eV, or by 0.3 for an early metal's d and 0.7 for a metal's p."}, "notes": ["Our DFT code projects the states on free atoms' orbitals, made orthogonal by Löwdin's method, and our own script averages over energy, so counts and shares are approximate.", "A shell's centre is the mean energy of the middle 80% of its filled states, over all its element's atoms, and its marks are the means around their 10% and 90% points. Its count includes its share of the bonds, so a formally empty shell has one too.", "Energies are from the Fermi level, and states are counted down to −12 eV, or −17 for Zr 4d, Ge 4s and Ge 4p. A shell may have gaps between its marks, so its centre is a mean and needn't be a level. Weight in a distant band can pull a mark far out, and the centre too.", "Densities of states are of both spins, and are converged to about 5%, except beside narrow peaks and in dips. Those at the Fermi level are averaged over about 0.1 eV, so beside a steep edge they take in its tail.", "The rest of the states lies in shells that aren't named, such as most elements' outer s, or in no orbital, as between the atoms. Most metals' empty p shells aren't projected on, so their neighbours' counts and shares take in part of that weight.", "The remaining notes are on the crystal's structure and ground state.", "r²SCAN puts the magnetic metals Cr, Fe and Co too low in energy beside many of their compounds, so one that has been made can seem unstable, most of all where that element is among its competing phases."], "structure": {"cell": {"a": 5.021, "c": 7.684}, "sites": [["Zr", "1a", 0, 0, 0], ["Co", "6i", 0.5, 0, 0.2504], ["Ge", "2c", "1/3", "2/3", 0], ["Ge", "2d", "1/3", "2/3", 0.5], ["Ge", "2e", 0, 0, 0.3404]], "relaxed_in": "r²SCAN", "starting_structure": "a measured one from the Crystallography Open Database"}, "values": {"filled_shells": {"Zr 4d": {"electrons_per_atom": 3.3, "centre_eV": -3.1, "lower_mark_eV": -8.1, "upper_mark_eV": -0.4}, "Co 3d": {"electrons_per_atom": 8.0, "centre_eV": -1.86, "lower_mark_eV": -4.1, "upper_mark_eV": -0.6}, "Ge 4s": {"electrons_per_atom": 1.4, "centre_eV": -9.37, "lower_mark_eV": -12.1, "upper_mark_eV": -4.5}, "Ge 4p": {"electrons_per_atom": 2.9, "centre_eV": -4.31, "lower_mark_eV": -8.6, "upper_mark_eV": -1.8}}, "states_at_the_fermi_level_per_eV_per_atom": 0.52, "mean_states_per_eV_per_atom_in_ranges_from_the_fermi_level": {"−1.5 to 0 eV": 1.24, "−0.3 to 0 eV": 0.53, "0 to 0.3 eV": 0.42, "0 to 1.5 eV": 0.51}, "shares_at_the_fermi_level_percent": {"Co 3d": 59, "Ge 4p": 17, "Zr 4d": 17, "Ge 4s": 3, "the rest": 4}, "states_at_the_fermi_level_per_eV_per_atom_of_its_element": {"Zr 4d": 1.13, "Co 3d": 0.67, "Ge 4s": 0.034, "Ge 4p": 0.19}}, "ground_state": {"method": "r²SCAN", "program": "our DFT code", "energy_above_hull_meV_per_atom": 60, "magnetic_order": "none"}, "notes_on_the_results": {"notes": ["Within 1.5 eV of the Fermi level the density of states, per eV and atom and averaged over about 0.1 eV, is highest (2.55) at −0.75 eV. It stays above half of that from −1.03 to −0.53 eV. Within 1.5 eV of the Fermi level it is lowest (0.19) at +1.40 eV."]}, "run_times": {"this_property": ["Our DFT code, r²SCAN single point with density of states (13 atoms, 320 k-points, 2,025-point k-mesh for the density of states): 17 s on 16 vCPUs (AMD EPYC)."]}}